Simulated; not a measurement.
{"formula": "SrCuScSe2S", "space_group": "Cmcm", "property": "point defect", "of": {"defect": "F on Se's site"}, "method": {"name": "HSE06 supercell at one k-point, with the atoms held where r²SCAN left them after a search in PBEsol, and corrected for its size", "program": "VASP 6.6.1, with our DFT code for the band gap and the permittivities, and pydefect 0.10.1 for the correction"}, "notes": ["Charges from +1 to −1 were calculated, in a supercell of 60 atoms whose images lie 9.9 Å apart. There, at one mean-value k-point, away from Γ, VASP relaxed eleven defect structures with PBEsol, and then, with r²SCAN, the best at each charge that the defect held. A relaxation stops, often at its first step in the second functional, once it is predicted to gain under 4 meV more in the first or 8 meV in the second, and that gain is counted. One that runs out of steps may have up to 50 meV left. The size correction (after Kumagai and Oba) uses a static permittivity of 14 to 21 by axis.", "Only the nearest neighbours are listed, so longer bonds may be left out.", "A shallow level's depth isn't the hybrid's own, since the model takes its mass and permittivity from the study in r²SCAN.", "The remaining notes are on the crystal's structure and ground state.", "r²SCAN puts Cu's and Ag's filled d levels too high, so such a compound's gap is typically 0.6 to 1.1 eV too narrow, and can close."], "caution": "Some of these results are doubtful; see the notes after them.", "values": {"host_band_gap_eV": 1.62, "stable_charges": [1, 0], "transition_levels": [{"charges": "+1/0", "above_valence_band_eV": 1.59, "below_conduction_band_eV": 0.03, "kind": "shallow donor"}]}, "structure": {"cell": {"a": 3.935, "b": 13.292, "c": 9.914}, "sites": [["Sr", "4c", 0, 0.2606, 0.25], ["Cu", "4c", 0, 0.5253, 0.25], ["Sc", "4a", 0, 0, 0], ["Se", "8f", 0, 0.3635, 0.5564], ["S", "4c", 0, 0.9319, 0.25]], "relaxed_in": "r²SCAN", "starting_structure": "a calculated one from the Open Quantum Materials Database"}, "ground_state": {"method": "r²SCAN", "program": "our DFT code", "energy_above_hull_meV_per_atom": 0, "magnetic_order": "none"}, "notes_on_the_results": {"notes": ["VASP then ran HSE06 on two of the defect's structures and on the perfect cell, with the atoms held. Those are the states that were stable in r²SCAN or might become so, and the hybrid hasn't tested any other charge. The valence-band top is the perfect cell's highest level, moved by r²SCAN's step from its k-point to the true top, and the gap of 1.6 eV is HSE06's by our DFT code.", "As the Fermi level rises through the gap, the defect's charge goes from +1 to 0. (+1/0) is shallow: no deeper state of its electron was found, and a hydrogen-like model with a calculated band mass of 0.64 free-electron masses binds it by roughly 0.028 eV. No negative state was found to be stable in the gap.", "Counting from the valence-band top, the study from r²SCAN's energies, in the same gap, has (+1/0) shallow, about 0.028 eV from the conduction-band bottom by a hydrogen-like model.", "At a charge of +1, it has 2 Sc at 2.17 Å, where Se had 1 Cu at 2.42 Å, 2 Sc at 2.73 Å and 3 Sr at 3.21 to 3.33 Å (of which 3 Sr are now 3.67 to 3.92 Å away and 1 Cu is now 2.83 Å away), and lies 0.8 Å off the site.", "In HSE06 some of the charge is in a band at a charge of 0, so that state is left out.", "At a charge of −1 the extra electrons spread widely from each of the search's usual starting structures that settled in PBEsol, whose conduction band lies too low. So four distorted starting structures were relaxed again at a k-point where that band lies 0.35 eV higher. The lowest structure that kept those electrons localised was relaxed in r²SCAN at the usual k-point, and kept them there too.", "These further numbers aren't settled. A state at a charge of 0 isn't counted, since some of the charge is in a band. If it is counted, then by HSE06's own states, at +1 and 0, (+1/0) lies 0.19 eV inside the conduction band. The energy of so spread an electron depends on the cell. At its one k-point, the perfect crystal's lowest empty level lies 0.36 eV above the conduction-band bottom, and the electron gains up to 0.10 eV by exchange with itself."], "on_the_method": {"known_error": "Twenty donors' levels were 0.13 eV from measured ones on average, but the eight deeper than 0.1 eV were 0.3 off and the worst 1.2."}}, "run_times": {"this_property": ["Our DFT code, r²SCAN single point (12 atoms, 48 k-points): 14 s on 4 vCPUs (Intel Xeon).", "Our DFT code, HSE06 single point with band energies (12 atoms, 81 k-points, bands at 1 k-point): 94 s on 16 vCPUs (AMD EPYC).", "Our DFT code, r²SCAN single point with band energies (12 atoms, 96 k-points, bands at 4 k-points): 33 s on 4 vCPUs (Intel Xeon).", "Our DFT code, r²SCAN DFPT Γ-point phonons, permittivity and Born charges with their ground state (12 atoms, 96 k-points, further k-points of its own for the field's response): 53 s on 16 vCPUs (AMD EPYC).", "pydefect, finite-size charge corrections, 12 runs: 2 to 3 s each on 4 vCPUs (AMD EPYC), summing to 31 s.", "Its runs, timed or not, include those on the perfect crystal, and the semilocal search for the defect's structures."]}}